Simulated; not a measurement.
{"formula": "RbCaF3", "space_group": "Pm-3m", "property": "relaxed structure and ground state", "method": {"name": "r²SCANh", "program": "dft", "in_general": "The crystal is relaxed with density functional theory in a plane-wave PAW code, using r²SCANh, a hybrid of r²SCAN with a tenth of exact exchange, with spin. DFT starts from a learned potential's guess (PET-MAD or PET-OMat) where that lies near the starting structure, and from the starting structure too where the guess goes far. A few collinear magnetic orders are tried wherever a moment survives, and the relaxation keeps the starting symmetry unless such an order lowers it. All this is at 0 K, for perfectly ordered crystals, without zero-point energy, spin–orbit coupling, a Hubbard U or long-range dispersion forces. Here r²SCAN relaxes each crystal first and searches its magnetic orders. r²SCANh then relaxes it again on a coarser k-mesh, and its energy is corrected to the usual mesh by the change that r²SCAN shows between the two. That leaves an error of about 2 meV per atom in an insulator, and up to 20 in a metal. Where both functionals give a crystal no moments and a gap of over 0.15 eV, and r²SCAN shows that the coarser mesh displaces its structure, that is corrected in the same way."}, "values": {"volume_Å3_per_atom": 17.55, "density_g_per_cm3": 3.45, "formation_energy_eV_per_atom": -3.746, "band_gap_eV": 8.46, "least_direct_gap_eV": 8.58, "magnetic_order": "none"}, "structure": {"cell": {"a": 4.444}, "sites": [["Rb", "1a", 0, 0, 0], ["Ca", "1b", 0.5, 0.5, 0.5], ["F", "3c", 0, 0.5, 0.5]], "relaxed_in": "r²SCANh", "starting_structure": "a measured one from the Crystallography Open Database", "before_relaxation": {"space_group": "Pm-3m", "cell": {"a": 4.445}, "sites": [["Rb", "1a", 0, 0, 0], ["Ca", "1b", 0.5, 0.5, 0.5], ["F", "3c", 0, 0.5, 0.5]]}}, "measured": ["Measured at an unlisted temperature: a = 4.445 Å (Journal of Physics C 14, 1713, 1981; COD 1530112). The relaxed volume is 0.1% smaller."], "notes_on_the_results": {"notes": ["Relaxed RbCaF₃: space group Pm-3m, 5 atoms in the primitive cell, 17.55 Å³ per atom, 3.45 g/cm³", "Neighbours: Rb has 12 F at 3.14 Å [RbF₁₂ cuboctahedron]. Ca has 6 F at 2.22 Å [CaF₆ octahedron]. F has 2 Ca at 2.22 Å (180° apart) and 4 Rb at 3.14 Å. The shortest Rb–Ca distance is 3.85 Å.", "Formation energy: −3.746 eV per atom, from bcc Rb (space group Im-3m), fcc Ca (space group Fm-3m) and F₂ molecules.", "Magnetism: no moments.", "r²SCAN had relaxed the crystal to 17.62 Å³ per atom.", "Band gap (r²SCANh): 8.46 eV, indirect, from R to Γ. The least direct gap is 8.58 eV, at Γ. On this structure r²SCAN's gap is 7.46 eV, and its least direct gap is 7.58 eV."]}, "run_times": {"this_calculation": ["r²SCAN single point, 4 runs (5 atoms): from 4 s to 5 s (both of those: 500 k-points) on 4 vCPUs, summing to 18 s.", "r²SCAN relaxation (5 atoms, 5×5×5 k-mesh, 4 steps): 5 s on 4 vCPUs (AMD EPYC).", "r²SCANh relaxation (5 atoms, 32 k-points, 4 steps): 9 s on 16 vCPUs (AMD EPYC).", "r²SCAN single point with band energies, 2 runs (5 atoms, 5×5×5 k-mesh): 3 s (bands at 4 k-points) and 5 s (bands at 49 k-points) on 4 vCPUs (Intel Xeon).", "r²SCANh single point (5 atoms, 54 k-points): 4 s on 16 vCPUs (AMD EPYC).", "Together these used 5.5 vCPU-minutes."]}}